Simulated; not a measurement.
{"formula": "V2IrC", "space_group": "R3m", "property": "relaxed structure and formation energy", "method": {"name": "r²SCAN", "program": "dft", "known_error": "On alloys and other crystals with few anions or none in our tests, it missed measured formation enthalpies by 0.05 eV per atom and volumes by 1.5% on average. Its competing phases and elements may have used any of our builds. Put on one zero, their energies agreed within 0.13 meV per atom in nine of ten, but about one magnetic run in fifty ended in another state."}, "notes": ["A learned potential took the relaxation's first steps, and DFT finished it. No distortion of lower symmetry was looked for, except any that an order of spins or orbitals brings, so the crystal may be unstable against one.", "The values with spin–orbit coupling rest on a further run, with no atom moved. All the others leave it out.", "The hull is built from a list of measured and predicted phases of these elements, in the same method. Most of those were relaxed by a learned potential and then loosely by DFT, which in a few left the potential's cell as it was.", "In our tests the cohesive energies of 22 transition metals missed by 0.4 eV per atom on average, and a compound carries its elements' errors in proportion.", "The states at the Fermi level are averaged over about 0.1 eV.", "A label such as V1 counts that element's sites, in the structure's order.", "The formation energy is relative to bcc V, fcc Ir and graphite.", "Our list of phases has no other structure of this formula, so none was compared."], "values": {"formation_energy_eV_per_atom": -0.603, "energy_above_hull_meV_per_atom": 28, "cohesive_energy_eV_per_atom": 6.62, "band_gap_eV": 0.0, "states_at_fermi_level_per_eV_per_atom": 0.43, "unenhanced_sommerfeld_coefficient_mJ_per_K2_per_mol_of_atoms": 1.0, "density_g_per_cm3": 11.16, "volume_Å3_per_atom": 11.38, "magnetic_order": "none", "formation_energy_with_spin_orbit_eV_per_atom": -0.604, "band_gap_with_spin_orbit_eV": 0.0, "states_at_fermi_level_with_spin_orbit_per_eV_per_atom": 0.4, "dimensions_of_bonding": 3, "is_polar": true, "nearest_neighbours_Å": {"V–C": 1.99, "V–Ir": 2.66}, "neighbours": {"V1": "3 C at 2.00 Å, 3 Ir at 2.66 Å and 9 V (3 at 2.80 and 6 at 2.84 Å)", "V2": "3 C at 1.99 Å, 3 Ir at 2.71 Å and 9 V (3 at 2.80 and 6 at 2.84 Å)", "Ir": "6 V (3 at 2.66 and 3 at 2.71 Å) and 6 Ir at 2.84 Å [anticuboctahedron]", "C": "6 V (3 at 1.99 and 3 at 2.00 Å) [CV₆ octahedron]"}, "lowest_mixture_of_other_formulas": [{"formula": "V6C5", "space_group": "P3_112", "share_of_atoms": 0.55, "formation_energy_eV_per_atom": -0.662, "structure_is_from": "the Materials Project"}, {"formula": "VIr", "space_group": "Cmmm", "share_of_atoms": 0.35, "formation_energy_eV_per_atom": -0.605, "structure_is_from": "the Materials Project"}, {"formula": "VIr3", "space_group": "P6_3/mmc", "share_of_atoms": 0.1, "formation_energy_eV_per_atom": -0.554, "structure_is_from": "the Materials Project"}], "energy_above_that_mixture_meV_per_atom": 28}, "structure": {"cell": {"a": 2.837, "c": 19.59}, "sites": [["V", "3a", 0, 0, 0], ["V", "3a", 0, 0, 0.2172], ["Ir", "3a", 0, 0, 0.4403], ["C", "3a", 0, 0, 0.6085]], "relaxed_in": "r²SCAN", "before_relaxation": {"source": "a calculated one from the Alexandria database", "space_group": "R3m", "cell": {"a": 2.858, "c": 19.699}, "sites": [["V", "3a", 0, 0, 0], ["V", "3a", 0, 0, 0.2174], ["Ir", "3a", 0, 0, 0.4405], ["C", "3a", 0, 0, 0.6085]]}}, "notes_on_the_results": {"notes": ["Through its 3 C, each V shares edges with 3 V, and corners with 9 V (V–C–V 91 to 180°). That count leaves out Ir.", "The VIr₃ in the mixture lies 19 meV per atom below a measured form, which is in space group Pm-3m (COD 1538096).", "No lower state came from starting with parallel or opposed spins."]}, "run_times": {"relaxation_and_ground_state": ["The learned potential PET-OMat, first guess at the structure, which DFT may not use (4 atoms): 6 s on 4 vCPUs (AMD EPYC).", "r²SCAN single point, 10 runs: from 6 s (4 atoms, 784 k-points, light settings) to 30 s (8 atoms, 392 k-points, spin-polarised, light settings) on 4 vCPUs (AMD EPYC), summing to 2.4 min.", "r²SCAN relaxation (4 atoms, 1,024 k-points, 5 steps): 13 s on 4 vCPUs (AMD EPYC).", "r²SCAN relaxation (4 atoms, 6,125 k-points, 6 steps): 15 s on 16 vCPUs (AMD EPYC).", "r²SCAN single point with band energies (4 atoms, 968 k-points, bands at 525 k-points): 19 s on 4 vCPUs (AMD EPYC).", "r²SCAN single point with density of states (4 atoms, 3,200 k-points): 20 s on 4 vCPUs (AMD EPYC).", "r²SCAN+SOC single point with density of states (4 atoms, 3,200 k-points): 16 s on 16 vCPUs (AMD EPYC).", "Together these used 22 vCPU-minutes."]}}